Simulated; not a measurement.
{"series": "A molecule breaks one of a surface atom's bonds (the proton's relay: none; the surface: Si₀.₅Ge₀.₅(100)-(2×1), with one F on each dimer atom; the site: 4; the bond: to *Ge (a back bond); the atom's end groups: F; the atom's bonds to the solid: 3)", "what_changes": "the etchant", "about": "These values are gathered from the members' own records, and the series may have further members that aren't given here. A pair of members is compared in the methods that have both. The methods disagree on it if two put it in opposite orders, each by more than any stated margin, and it's otherwise too close to tell if one is within that margin. Signs are counted likewise. A percentage is null where the mean size is within the margin. Agreement between methods doesn't show that they're right.", "quantities": [{"quantity": "the reaction energy, in eV", "methods_and_checks": [{"for": ["F₂"], "about": "Plane-wave PAW DFT on slabs in VASP 6.6.1, with no zero-point terms. A learned potential proposed the structures, r²SCAN+rVV10 converged them, and any other method is a single point on those. Where 17 saddles from the same search were set against experiments, mostly for small molecules on silicon and metals, r²SCAN+rVV10's energy from the gas was off by 0.38 eV on average (70% of their mean size), and too low in 16. Against seven measured activation energies of eliminations from silanes, halodisilanes and germanes in the gas, r²SCAN+rVV10 with zero-point terms was off by 0.18 eV on average (8%), and missed our mark on the changes between like reactions (0.28 eV off, or about 100% of their mean size). On those molecules ωB97M-V (7%) and CCSD(T) (5%) met our marks. The highest step of one atom's removal didn't predict the measured activation energies of eight whole etches of Si and SiO₂, and missed our mark. Three of those, all by halogens or their atoms, had a stage for which no path to a stable product was found, and the other five were off by 0.8 eV on average (about 80%). These checks, and any counts of repeated searches, are from calculations in our DFT code, another code. The quickest 26 of 28 steps that were searched afresh in both codes had the same sort of outcome, though in one a search found only a part of the path. Their r²SCAN+rVV10 barriers and other energies differed by a mean 0.018 eV (under 2%), and by at most 0.05 eV but for two reaction energies (0.13 and 0.28 eV), whose searches probably found different products. The other 2 weren't compared. RPBE has no dispersion term, so can put a state that dispersion binds, as it does a large adsorbed molecule, far too high. The methods' agreement is therefore also counted without it."}, {"for": ["HF"], "about": "Plane-wave PAW DFT on slabs in VASP 6.6.1, with no zero-point terms. A learned potential proposed the structures, r²SCAN+rVV10 converged them, and any other method is a single point on those. Where 17 saddles from the same search were set against experiments, mostly for small molecules on silicon and metals, r²SCAN+rVV10's energy from the gas was off by 0.38 eV on average (70% of their mean size), and too low in 16. Against seven measured activation energies of eliminations from silanes, halodisilanes and germanes in the gas, r²SCAN+rVV10 with zero-point terms was off by 0.18 eV on average (8%), and missed our mark on the changes between like reactions (0.28 eV off, or about 100% of their mean size). On those molecules ωB97M-V (7%) and CCSD(T) (5%) met our marks. The highest step of one atom's removal didn't predict the measured activation energies of eight whole etches of Si and SiO₂, and missed our mark. Three of those, all by halogens or their atoms, had a stage for which no path to a stable product was found, and the other five were off by 0.8 eV on average (about 80%). These checks, and any counts of repeated searches, are from calculations in our DFT code, another code. The quickest 26 of 28 steps that were searched afresh in both codes had the same sort of outcome, though in one a search found only a part of the path. Their r²SCAN+rVV10 barriers and other energies differed by a mean 0.018 eV (under 2%), and by at most 0.05 eV but for two reaction energies (0.13 and 0.28 eV), whose searches probably found different products. The other 2 weren't compared. RPBE has no dispersion term, so can put a state that dispersion binds, as it does a large adsorbed molecule, far too high. The methods' agreement is therefore also counted without it. A value “on a cluster” is a hybrid's on the slab, corrected to the named method on a cluster that is cut from it, and so isn't independent of that hybrid's."}], "members": [{"member": "F₂", "note": "Its own record lists a doubt. A search for the etchant's first reaction there has a record of its own.", "r²SCAN+rVV10": -6.65, "HSE06-D3(BJ)": -6.32, "rev-vdW-DF2": -6.28, "RPBE": -5.66}, {"member": "HF", "note": "Its own record lists a doubt.", "r²SCAN+rVV10": -0.8, "HSE06-D3(BJ)": -0.55, "rev-vdW-DF2": -0.65, "RPBE": -0.29, "ωB97M-V on a cluster": -0.73}], "agreement": {"margin": 0.03, "all methods but RPBE and ωB97M-V on a cluster": {"on_each_member's_sign": {"agree": 2, "disagree": 0}, "on_each_pair's_order": {"agree": 1, "disagree": 0}}, "all methods": {"on_each_member's_sign": {"agree": 2, "disagree": 0}, "on_each_pair's_order": {"agree": 1, "disagree": 0}}, "HSE06-D3(BJ) against r²SCAN+rVV10": {"on_each_member's_sign": {"agree": 2, "disagree": 0}, "on_each_pair's_order": {"agree": 1, "disagree": 0}, "mean_difference": 0.29, "mean_absolute_difference_as_percent_of_the_mean_size": 7.8, "mean_absolute_difference_in_changes_between_members_as_percent_of_their_mean_size": 1.4}, "rev-vdW-DF2 against r²SCAN+rVV10": {"on_each_member's_sign": {"agree": 2, "disagree": 0}, "on_each_pair's_order": {"agree": 1, "disagree": 0}, "mean_difference": 0.26, "mean_absolute_difference_as_percent_of_the_mean_size": 7.0, "mean_absolute_difference_in_changes_between_members_as_percent_of_their_mean_size": 3.8}, "RPBE against r²SCAN+rVV10": {"on_each_member's_sign": {"agree": 2, "disagree": 0}, "on_each_pair's_order": {"agree": 1, "disagree": 0}, "mean_difference": 0.75, "mean_absolute_difference_as_percent_of_the_mean_size": 20.1, "mean_absolute_difference_in_changes_between_members_as_percent_of_their_mean_size": 8.2}}}]}